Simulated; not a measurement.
{"formula": "InSiTe3", "space_group": "P-31m", "property": "one free layer's structure and bands, and the energy to peel it off the crystal", "method": {"name": "r²SCAN+rVV10, with HSE06 for the gap that is marked so", "program": "dft", "known_error": "In our tests its exfoliation energies lay within the wide scatter of measurements for three crystals and 35% under the one measurement for a fourth, the gaps of 11 monolayers were on average a fifth narrower than tunnelling spectra give on a substrate (which itself narrows them), and the ionisation energies of three dichalcogenides were within 0.15 eV of the usual values on a substrate, so that with the narrow gaps their affinities came out 0.4 to 0.6 eV too large, while wide-gap BN's ionisation energy was 1.5 eV too small. Those tests were all without HSE06."}, "notes": ["Here k is in the reciprocal vectors of the layer's cell.", "The layer's other figures leave out spin–orbit coupling.", "The shortest contact between the crystal's layers is Te–Te.", "The layer was relaxed with about 14 Å of vacuum between its images, keeping its symmetry, and wasn't tested for distortions or unstable vibrations. Its cell is converged to about 0.3% by its stress, with any steps made between relaxations in fixed cells.", "The space group and the ground state are the bulk crystal's, as are the sizes of the errors in the later notes, though their warnings about the method hold for the layer too.", "The remaining notes are on the crystal's structure and ground state.", "Without spin–orbit coupling, a narrow gap in r²SCAN+rVV10 of a compound of Sb, Te, Hg or Tl can be too wide as well as too narrow.", "With spin–orbit coupling a gap in r²SCAN+rVV10 is usually too narrow, so it needn't be nearer the real one than the gap without."], "caution": "Some of these results are doubtful; see the notes after them.", "structure": {"free_layer": {"layer_group_in_its_standard_setting": "p-31m", "cell": {"a": 7.077, "b": 7.077, "gamma": 120.0}, "columns": ["element", "x", "y", "height_Å"], "atoms": [["In", 0.3333, 0.6667, 0.0], ["In", 0.6667, 0.3333, 0.0], ["Si", 0.0, 0.0, -1.155], ["Si", 0.0, 0.0, 1.155], ["Te", 0.0, 0.3391, -1.889], ["Te", 0.3391, 0.0, -1.889], ["Te", 0.6609, 0.6609, -1.889], ["Te", 0.0, 0.6609, 1.889], ["Te", 0.3391, 0.3391, 1.889], ["Te", 0.6609, 0.0, 1.889]], "relaxed_in": "r²SCAN+rVV10"}, "bulk_crystal": {"cell": {"a": 7.077, "c": 7.213}, "sites": [["In", "2c", "1/3", "2/3", 0], ["Si", "2e", 0, 0, 0.1602], ["Te", "6k", 0.3388, 0, 0.2626]], "relaxed_in": "r²SCAN+rVV10", "starting_structure": "a calculated one from the Materials Project"}}, "values": {"exfoliation_energy_meV_per_Å2": 16.7, "exfoliation_energy_meV_per_atom": 72, "layer_band_gap_eV": 1.13, "layer_gap_is_direct": null, "layer_least_direct_gap_eV": 1.18, "layer_least_direct_gap_at": "a point near k = (0.35, 0.28)", "layer_band_gap_hse06_eV": 1.47, "layer_band_gap_with_spin_orbit_eV": 0.98, "layer_ionisation_energy_eV": 5.51, "layer_electron_affinity_eV": 4.38, "layer_magnetic_order": "none", "layer_thickness_between_outermost_nuclei_Å": 3.78, "layer_strain_when_freed_percent": 0.0, "layer_spacing_in_the_crystal_Å": 7.21, "shortest_contact_between_layers_Å": 4.11}, "ground_state": {"method": "r²SCAN+rVV10", "program": "dft", "energy_above_hull_meV_per_atom": 0, "magnetic_order": "none"}, "notes_on_the_results": {"notes": ["The layer's gap comes out indirect, with its valence top at K and its conduction bottom at a point near k = (0.38, 0.23), but by under 0.1 eV, too little for the method to settle.", "In HSE06, by the DFT code, at the same positions and without spin–orbit coupling, the layer's gap is 1.47 eV, direct or nearly so. The crystal's gap in HSE06 is 0.95 eV.", "In the DFT code's r²SCAN+rVV10, the layer's gap is 0.98 eV with spin–orbit coupling and 1.13 eV without."]}, "run_times": {"this_property": ["r²SCAN+rVV10 single point, 6 runs (10 atoms): from 9 s (5×5×5 k-mesh) to 33 s (16 k-points, cell with vacuum) on 4 vCPUs, summing to 2.3 min.", "r²SCAN+rVV10 single point, 3 runs (10 atoms, 5×5×5 k-mesh): 8 to 9 s each on 16 vCPUs (Intel Xeon), summing to 25 s.", "r²SCAN+rVV10 relaxation in a fixed cell, 2 runs (10 atoms, 25 k-points, cell with vacuum, 3 steps): 30 to 58 s each on 16 vCPUs.", "r²SCAN+rVV10 single point with band energies, 6 runs (10 atoms, cell with vacuum): from 11 s (16 k-points, bands at 42 k-points) to 21 s (16 k-points, bands at 63 k-points) on 16 vCPUs, summing to 1.7 min.", "r²SCAN+rVV10 single point with band energies, 2 runs (10 atoms, bands at 17 k-points, cell with vacuum): 31 s (12 k-points) and 41 s (16 k-points) on 4 vCPUs.", "HSE06 single point with band energies (10 atoms, 32 k-points, bands at 4 k-points, cell with vacuum): 2.8 min on 32 vCPUs (Intel Xeon).", "HSE06 single point with band energies (10 atoms, 4×4×4 k-mesh, bands at 3 k-points): 2.7 min on 16 vCPUs (Intel Xeon).", "r²SCAN+rVV10+SOC single point with band energies, 2 runs (10 atoms, 12 k-points, cell with vacuum): 49 s (bands at 12 k-points) and 2.6 min (with a search for the band edges) on 16 vCPUs (AMD EPYC).", "Together these used 4.3 vCPU-hours."]}}